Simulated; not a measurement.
{"formula": "Zr5Nb", "space_group": "Cmmm", "property": "electric field gradients and quadrupole couplings", "method": {"name": "r²SCAN", "program": "dft", "known_error": "In our tests on 74 crystals, 83 quadrupole couplings of various elements lay typically 10% from the measured ones, and within 25% four times in five, though small ones can be far off."}, "notes": ["The gradients are for atoms at rest. Vzz is the tensor's principal value of largest size. A coupling is the size of eQVzz/h, for the isotope's tabulated quadrupole moment Q (Stone, IAEA, INDC(NDS)-0833, 2021). A site's number counts its element's sites in the structure's order."], "caution": "Some of these results are doubtful; see the notes after them.", "structure": {"cell": {"a": 5.033, "b": 15.35, "c": 3.469}, "sites": [["Zr", "2a", 0, 0, 0], ["Zr", "4i", 0, 0.3545, 0], ["Zr", "4j", 0, 0.1776, 0.5], ["Nb", "2c", 0.5, 0, 0.5]], "relaxed_in": "r²SCAN", "starting_structure": "a calculated one from the Alexandria database"}, "values": {"sites": {"Zr1": {"Vzz_1e21_V_per_m2": -1.99, "asymmetry": 0.06, "isotope": "91Zr", "quadrupole_coupling_size_MHz": 8.47, "highest_NQR_line_MHz": 2.54}, "Zr2": {"Vzz_1e21_V_per_m2": 3.62, "asymmetry": 0.35, "isotope": "91Zr", "quadrupole_coupling_size_MHz": 15.4, "highest_NQR_line_MHz": 4.52}, "Zr3": {"Vzz_1e21_V_per_m2": 5.5, "asymmetry": 0.73, "isotope": "91Zr", "quadrupole_coupling_size_MHz": 23.4, "highest_NQR_line_MHz": 6.47}, "Nb": {"Vzz_1e21_V_per_m2": 5.16, "asymmetry": 0.04, "Vzz_axis": "along b", "isotope": "93Nb", "quadrupole_coupling_size_MHz": 39.9, "highest_NQR_line_MHz": 6.65}}}, "ground_state": {"method": "r²SCAN", "program": "dft", "energy_above_hull_meV_per_atom": 103, "magnetic_order": "none"}, "notes_on_the_results": {"notes": ["By Löwdin's projections, Nb's d orbitals hold 4.57 electrons, and dxy + dx²−y² − (dxz + dyz)/2 − dz² is −0.13, with z along the axis of Vzz. These counts move charge from anions to cations, so they compare only between sites with like neighbours, and to about 0.03 electron. A positive imbalance makes Vzz more positive, but uneven p orbitals, which aren't counted, often outweigh it.", "At Zr1, Zr2 and Zr3, a coarser mesh of k-points may change the gradient by up to a quarter, or by 0.04 × 10²¹ V/m² where it is small."]}, "run_times": {"this_property": ["r²SCAN single point with electric field gradients (6 atoms, 3,072 k-points): 16 s on 16 vCPUs (AMD EPYC).", "r²SCAN single point with electric field gradients (6 atoms, 1,404 k-points): 26 s on 4 vCPUs (AMD EPYC).", "r²SCAN single point (6 atoms, 640 k-points): 22 s on 4 vCPUs (AMD EPYC).", "Together these used 7.5 vCPU-minutes."]}}